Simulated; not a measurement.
{"formula": "NaPbAs", "space_group": "P6_3mc", "property": "band gap under pressure", "method": {"name": "r²SCAN+rVV10, from cells of slightly less and more volume with the shape and atoms relaxed, at 0 K", "program": "dft", "known_error": "In our tests of r²SCAN on nine mostly stiff crystals without moments, the gap's dE/d ln V was on average 1.0 eV from the measured one and its dE/dP 7 meV per GPa, though a soft crystal's error per GPa can be many times that."}, "notes": ["The remaining notes are on the crystal's structure and ground state.", "Without spin–orbit coupling, the gap in r²SCAN+rVV10 of a compound of Pb, Bi or Po can be far wider than the real one, as it is in PbTe and Bi₂Te₃.", "With spin–orbit coupling a gap in r²SCAN+rVV10 is usually too narrow, so it needn't be nearer the real one than the gap without."], "caution": "Some of these results are doubtful; see the notes after them.", "values": {"gap_slope_with_pressure_meV_per_GPa": -81.8, "gap_slope_with_log_volume_eV": 1.91, "least_direct_gap_slope_with_log_volume_eV": -1.41, "hydrostatic_bulk_modulus_GPa": 23.3}, "structure": {"cell": {"a": 4.211, "c": 10.908}, "sites": [["Na", "2b", "1/3", "2/3", 0], ["Pb", "2a", 0, 0, 0.2185], ["As", "2b", "1/3", "2/3", 0.3477]], "relaxed_in": "r²SCAN+rVV10", "starting_structure": "a calculated one, made by putting other elements into a structure from the Materials Project or the Crystallography Open Database and relaxing it with the learned potential PET-OMat"}, "ground_state": {"method": "r²SCAN+rVV10", "program": "dft", "energy_above_hull_meV_per_atom": 0, "band_gap_eV": 0.18, "band_gap_with_spin_orbit_eV": 0.0, "magnetic_order": "none"}, "notes_on_the_results": {"notes": ["With 1% less and more volume (steps of 0.01 in ln V), and the shape and atoms relaxed, the pressure changes by +0.24 and −0.23 GPa, which is a bulk modulus of 23.3 GPa. Each 1% of volume changes a by 0.09% and c by 0.83%.", "The r²SCAN+rVV10 gap changes by −19 meV when squeezed and by +19 meV when stretched, so dE/d ln V is 1.91 eV and dE/dP is −81.8 meV per GPa.", "The least direct gap changes by +14 meV when squeezed and by −14 meV when stretched, so its dE/d ln V is −1.41 eV and its dE/dP is 60.6 meV per GPa.", "Spin–orbit coupling closes the gap in r²SCAN+rVV10, so these values, which leave it out, may be far off."]}, "run_times": {"this_property": ["r²SCAN+rVV10 relaxation in a fixed cell, 5 runs (6 atoms, 324 k-points): from 19 s (1 step) to 51 s (5 steps) on 4 vCPUs (Intel Xeon), summing to 3.1 min.", "r²SCAN+rVV10 single point with band energies, 3 runs (6 atoms, 192 k-points, bands at 92 k-points): 23 s each on 4 vCPUs (Intel Xeon), summing to 69 s.", "Together these used 17 vCPU-minutes."]}}